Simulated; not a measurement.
{"material": "amorphous SiO₂/largely crystalline HfO₂ with an oxide layer of 50% Tc and 50% Y, at 3.6×10¹⁴ cations/cm²", "family": "thinner and thicker dipole layers between amorphous silica and largely crystalline hafnia", "design": {"dopant": "Tc", "codopant": "Y", "share": 50, "cations": 4}, "added_cations_1e14_per_cm2": {"Tc": 1.81, "Y": 1.81}, "method": "Learned potentials made this structure. NEP89 quenched the two films, and PET-MAD relaxed them, and then, with every mass set to 25 u, melted the middle of the stack at 5000 K, held it at 3200 K for 4.5 ps, cooled it to 1400 K in 9 ps and then to 100 K, and relaxed it. r²SCAN at 500 eV (PAW, Γ point, dipole correction) then relaxed it for up to 12 steps, towards 0.12 eV/Å. Atoms tagged 0 stayed where the potentials put them, and those tagged 2 moved as one body. The undoped stacks' and crystalline oxides' values were calculated beforehand in the DFT code, with the same PAW files. A threshold shift is the vacuum step of a blank, which is the same stack with a layer of HfO₂, less this stack's. In trials with Tc alone, at eight cations a cell, no chain of bonds joined the silica to the hafnia in 8 of 11 cells. The shift of such a cell is that of two separate faces with the oxide between them, and not of a bonded gate stack. The blank's layer has as many cations as this one. What HSE06 adds to the blank is taken from a blank with eight. No cell was tested for whether bonds still join the silica to the hafnia.", "check_against_measurements": "At this dose the method failed its check. With La, Al and Y, mean shifts from the blank were 0.165 V off, where predicting no shift gives 0.166, though the three came out in the measured order. From the stack with no layer, which wasn't the check's zero, they were 0.05 V off. The measured values were interpolated or scaled from other doses, and the other elements and quantities are unchecked at this one. No measured shift was compared for Tc. Measured with Y alone, in other stacks: −0.14 V for 0.1 nm of its oxide, and −0.22 V for 0.7 nm (Zheng et al., IEEE Transactions on Electron Devices, 2022).", "limits": "There is no silicon channel, gate metal or fixed charge, and the layer was put at the interface by hand. The potentials have no explicit long-range electrostatics. PET-MAD's energies favour large dipoles more than r²SCAN's do, so it probably exaggerates differences between layers. The slab's free faces can set its gap. The melt's height is fixed by an assumed volume for each oxide, which the added thickness mostly repeats.", "note": "This is one small glass. Its step scatters from glass to glass by 0.6 to 1.2 V, depending on the layer, so only the mean of many is a prediction. A state's shares are as the DFT code divides it among the atoms, and another division would give other shares.", "zero_of_the_shifts": "The blank only adds HfO₂ to HfO₂, which should shift nothing, yet its vacuum step lies 0.21 ± 0.05 V from that of the stack with no layer, for an unknown cause. So the zero of these shifts is unsure by about that much, and those from the blank were mostly more negative than the measured ones.", "threshold_shift_of_all_cells_V": {"mean": -0.266, "standard_error": 0.083, "cells": 114, "mean_from_the_stack_with_no_layer": -0.044}, "r2SCAN": {"vacuum_step_hafnia_less_silica_eV": -1.148, "slab_gap_eV": 1.237, "highest_filled_state_shares": {"O": 0.93, "Si": 0.0, "Hf": 0.04, "Tc": 0.01, "Y": 0.03}, "lowest_empty_state_shares": {"O": 0.45, "Si": 0.0, "Hf": 0.02, "Tc": 0.51, "Y": 0.02}, "threshold_shift_V": -0.24, "largest_force_left_eV_per_angstrom": 0.092, "dopants": {"Tc": {"effective_coordination_number": 4.26, "oxygen_bond_angstrom": 1.766, "share_of_its_oxygens_on_Si": 0.0, "share_of_its_oxygens_on_Hf": 0.7}, "Y": {"effective_coordination_number": 5.73, "oxygen_bond_angstrom": 2.302, "share_of_its_oxygens_on_Si": 0.23, "share_of_its_oxygens_on_Hf": 0.85}}, "Si_O_Si_bridges": 45, "oxygens_on_one_Si": 6, "O_O_bonds": 0}, "structure_from_the_learned_potentials": {"cell_angstrom": [10.5, 10.5, 29.0], "elements": "O O Si O Si O O O O O Si Si O O O O O O O Si O O Si O O O O O Si O O O O Si O Si O Si O O Si O O O Si O O O Si O Si Si Si Si Si O O O O O O O O O Si Si Si Si O Si O Si O O O Hf O O O O O O O Hf Hf O O O O O Hf Hf O O O O O O Hf Hf O O Hf O Hf O O Hf Hf O Hf Hf O O Hf O Hf O O Hf O O O O O O Hf O Hf O O Hf O O O Hf O Hf Hf O O Hf Hf O O O Tc Y O O O O O O O Y O Tc", "tags": "11101100100001111100010011001010101110101001101101000000001100000111111121221212111222211121221111211111122112211222122221212222112211121122211211111111111111", "positions_angstrom": [[2.116, 3.552, 12.097], [10.185, 4.657, 9.611], [1.279, 0.68, 9.394], [2.556, 7.418, 8.837], [2.36, 1.973, 11.883], [9.823, 2.757, 13.66], [2.048, 0.667, 8.01], [3.734, 3.728, 6.076], [1.33, 9.641, 9.947], [0.396, 8.59, 7.792], [4.088, 7.032, 8.486], [5.14, 9.681, 6.957], [4.251, 5.845, 7.399], [3.865, 1.699, 12.348], [7.325, 8.6, 12.9], [7.929, 4.081, 12.537], [0.157, 7.31, 9.969], [0.659, 5.638, 11.83], [7.866, 5.01, 7.687], [4.957, 4.532, 6.761], [5.914, 10.472, 8.159], [8.176, 0.028, 9.492], [1.022, 4.642, 8.65], [4.654, 8.32, 7.696], [8.846, 2.119, 11.04], [6.421, 8.935, 10.355], [7.579, 8.41, 7.988], [7.849, 2.363, 8.426], [8.63, 2.633, 12.557], [9.134, 9.117, 5.915], [1.359, 1.067, 12.729], [1.551, 3.405, 7.738], [7.068, 4.25, 10.055], [1.189, 8.236, 9.14], [7.629, 1.584, 13.28], [10.098, 5.963, 10.639], [4.814, 8.004, 12.112], [7.139, 3.821, 8.506], [3.348, 5.856, 11.91], [9.204, 5.132, 5.544], [2.092, 4.988, 11.406], [6.347, 9.361, 5.882], [3.873, 10.435, 6.284], [2.192, 4.906, 9.76], [6.09, 9.001, 11.945], [7.524, 7.031, 5.801], [6.033, 5.731, 11.949], [2.148, 1.648, 10.326], [2.306, 0.413, 6.426], [5.645, 10.459, 12.451], [7.704, 5.474, 6.139], [7.001, 9.549, 8.982], [0.225, 5.644, 5.932], [2.143, 3.384, 6.196], [7.676, 8.526, 6.362], [5.615, 3.677, 7.977], [6.231, 4.824, 5.732], [2.024, 1.841, 5.693], [4.837, 6.61, 9.832], [10.324, 1.332, 9.104], [0.423, 7.21, 5.476], [0.58, 5.734, 7.526], [1.295, 9.807, 5.76], [1.266, 4.502, 5.367], [0.193, 8.676, 6.2], [4.73, 6.541, 11.453], [7.383, 5.076, 11.394], [8.776, 1.513, 9.519], [8.574, 6.152, 11.112], [6.946, 1.665, 14.731], [7.485, 2.747, 15.82], [4.596, 0.733, 13.399], [9.169, 6.847, 21.798], [3.891, 5.455, 19.986], [7.42, 9.6, 23.572], [5.672, 8.311, 23.192], [7.984, 5.617, 15.67], [2.174, 4.327, 21.608], [1.048, 4.738, 15.402], [3.923, 1.917, 23.631], [9.839, 10.105, 14.438], [2.436, 2.401, 15.082], [1.498, 10.154, 15.484], [9.176, 3.068, 23.196], [0.421, 0.483, 22.098], [5.677, 4.319, 21.612], [0.425, 1.917, 23.625], [2.63, 7.863, 18.747], [9.579, 5.705, 17.825], [9.036, 2.996, 18.04], [9.17, 8.312, 23.19], [8.976, 9.512, 19.45], [3.917, 9.601, 23.566], [7.421, 7.16, 23.619], [1.414, 8.087, 13.63], [1.976, 0.282, 17.897], [2.085, 5.08, 17.744], [1.198, 7.654, 16.363], [7.421, 5.728, 22.092], [0.504, 1.285, 14.473], [5.517, 0.873, 17.566], [6.624, 2.852, 18.844], [7.454, 6.706, 17.193], [6.849, 8.141, 15.994], [9.397, 4.461, 19.419], [3.918, 7.162, 23.618], [3.921, 4.357, 23.564], [7.585, 1.572, 17.535], [0.379, 1.556, 18.181], [0.417, 9.602, 23.563], [3.92, 5.73, 22.092], [1.012, 6.813, 18.304], [7.351, 0.325, 15.568], [7.425, 1.915, 23.633], [3.922, 0.483, 22.104], [0.423, 4.358, 23.56], [2.062, 9.565, 19.495], [5.675, 9.57, 21.614], [2.172, 6.85, 21.794], [5.676, 3.065, 23.199], [2.174, 1.597, 21.81], [7.329, 0.449, 19.844], [5.671, 6.844, 21.802], [8.026, 8.095, 18.626], [2.169, 9.573, 21.608], [9.174, 4.322, 21.609], [2.174, 3.069, 23.194], [5.674, 1.594, 21.817], [7.933, 9.04, 14.704], [7.567, 5.292, 19.957], [9.172, 1.598, 21.812], [7.423, 0.48, 22.105], [0.578, 5.611, 19.956], [5.903, 5.694, 17.827], [9.185, 0.334, 17.874], [2.17, 8.314, 23.188], [3.799, 0.197, 19.989], [5.4, 1.273, 19.506], [0.42, 5.732, 22.086], [7.426, 4.356, 23.567], [9.165, 9.573, 21.612], [5.699, 4.598, 19.408], [2.499, 4.016, 19.479], [0.422, 7.162, 23.614], [0.642, 3.087, 19.465], [5.354, 1.772, 14.489], [0.657, 8.626, 15.0], [9.335, 4.138, 15.909], [0.137, 2.145, 16.261], [2.647, 2.763, 17.532], [3.833, 4.701, 15.618], [9.532, 7.82, 15.079], [3.815, 10.313, 14.426], [4.215, 2.95, 19.619], [0.355, 0.344, 19.967], [3.551, 0.757, 16.326], [0.206, 8.443, 19.189], [2.435, 3.952, 16.09]]}, "structure_after_r2SCAN": {"cell_angstrom": [10.5, 10.5, 29.0], "elements": "O O Si O Si O O O O O Si Si O O O O O O O Si O O Si O O O O O Si O O O O Si O Si O Si O O Si O O O Si O O O Si O Si Si Si Si Si O O O O O O O O O Si Si Si Si O Si O Si O O O Hf O O O O O O O Hf Hf O O O O O Hf Hf O O O O O O Hf Hf O O Hf O Hf O O Hf Hf O Hf Hf O O Hf O Hf O O Hf O O O O O O Hf O Hf O O Hf O O O Hf O Hf Hf O O Hf Hf O O O Tc Y O O O O O O O Y O Tc", "tags": "11101100100001111100010011001010101110101001101101000000001100000111111121221212111222211121221111211111122112211222122221212222112211121122211211111111111111", "positions_angstrom": [[2.013, 3.487, 12.145], [10.178, 4.65, 9.602], [1.239, 0.669, 9.366], [2.556, 7.418, 8.837], [2.237, 1.914, 11.882], [9.729, 2.529, 13.716], [2.048, 0.667, 8.01], [3.734, 3.728, 6.076], [1.32, 9.642, 9.946], [0.396, 8.59, 7.792], [4.088, 7.032, 8.486], [5.14, 9.681, 6.957], [4.251, 5.845, 7.399], [3.727, 1.584, 12.35], [7.209, 8.474, 12.821], [7.989, 4.047, 12.525], [0.166, 7.3, 9.973], [0.649, 5.612, 11.828], [7.866, 5.01, 7.687], [4.957, 4.532, 6.761], [5.914, 10.472, 8.159], [8.14, 0.025, 9.551], [1.022, 4.642, 8.65], [4.654, 8.32, 7.696], [8.886, 2.086, 11.03], [6.37, 8.87, 10.299], [7.579, 8.41, 7.988], [7.849, 2.363, 8.426], [8.59, 2.554, 12.546], [9.134, 9.117, 5.915], [1.218, 0.956, 12.658], [1.551, 3.405, 7.738], [7.079, 4.234, 10.058], [1.189, 8.236, 9.14], [7.492, 1.54, 13.175], [10.098, 5.951, 10.632], [4.721, 7.933, 12.053], [7.139, 3.821, 8.506], [3.368, 5.714, 11.927], [9.204, 5.132, 5.544], [2.065, 4.916, 11.425], [6.347, 9.361, 5.882], [3.873, 10.435, 6.284], [2.179, 4.866, 9.781], [5.992, 8.925, 11.869], [7.524, 7.031, 5.801], [6.046, 5.693, 11.953], [2.042, 1.679, 10.309], [2.306, 0.413, 6.426], [5.553, 10.387, 12.353], [7.704, 5.474, 6.139], [7.001, 9.549, 8.982], [0.225, 5.644, 5.932], [2.143, 3.384, 6.196], [7.676, 8.526, 6.362], [5.615, 3.677, 7.977], [6.231, 4.824, 5.732], [2.024, 1.841, 5.693], [4.818, 6.541, 9.822], [10.282, 1.28, 9.024], [0.423, 7.21, 5.476], [0.58, 5.734, 7.526], [1.295, 9.807, 5.76], [1.266, 4.502, 5.367], [0.193, 8.676, 6.2], [4.713, 6.447, 11.438], [7.406, 5.048, 11.4], [8.763, 1.5, 9.508], [8.576, 6.144, 11.113], [6.849, 1.455, 14.64], [7.412, 2.446, 15.797], [4.486, 0.585, 13.342], [9.089, 6.34, 21.716], [3.802, 4.972, 19.885], [7.339, 9.093, 23.489], [5.592, 7.804, 23.109], [7.935, 5.304, 15.566], [2.094, 3.82, 21.526], [1.021, 4.387, 15.289], [3.843, 1.41, 23.548], [9.731, 9.781, 14.386], [2.366, 2.018, 15.005], [1.408, 9.798, 15.359], [9.095, 2.561, 23.114], [0.341, -0.024, 22.015], [5.597, 3.812, 21.529], [0.345, 1.41, 23.543], [2.548, 7.404, 18.65], [9.498, 5.261, 17.741], [8.952, 2.542, 17.992], [9.09, 7.805, 23.108], [8.895, 9.082, 19.363], [3.836, 9.094, 23.484], [7.34, 6.652, 23.536], [1.348, 7.74, 13.583], [1.87, -0.166, 17.807], [1.958, 4.618, 17.661], [1.028, 7.309, 16.308], [7.341, 5.221, 22.009], [0.409, 0.955, 14.427], [5.448, 0.416, 17.482], [6.535, 2.379, 18.775], [7.326, 6.32, 17.098], [6.769, 7.818, 15.929], [9.313, 4.017, 19.346], [3.838, 6.654, 23.535], [3.841, 3.85, 23.481], [7.5, 1.164, 17.431], [0.284, 1.121, 18.121], [0.337, 9.096, 23.48], [3.839, 5.223, 22.009], [0.911, 6.384, 18.245], [7.26, 0.061, 15.395], [7.345, 1.408, 23.55], [3.842, -0.024, 22.021], [0.343, 3.851, 23.477], [1.987, 9.108, 19.408], [5.595, 9.063, 21.531], [2.092, 6.343, 21.711], [5.595, 2.558, 23.116], [2.094, 1.09, 21.727], [7.263, -0.036, 19.78], [5.591, 6.337, 21.719], [7.968, 7.665, 18.518], [2.088, 9.066, 21.526], [9.093, 3.815, 21.526], [2.094, 2.562, 23.112], [5.594, 1.087, 21.734], [7.825, 8.741, 14.632], [7.482, 4.818, 19.876], [9.092, 1.091, 21.73], [7.343, -0.027, 22.022], [0.497, 5.158, 19.872], [5.834, 5.209, 17.729], [9.093, -0.102, 17.757], [2.09, 7.806, 23.105], [3.726, -0.296, 19.89], [5.332, 0.786, 19.432], [0.34, 5.225, 22.004], [7.346, 3.849, 23.484], [9.085, 9.066, 21.529], [5.62, 4.126, 19.325], [2.431, 3.535, 19.408], [0.342, 6.655, 23.531], [0.558, 2.636, 19.398], [5.255, 1.57, 14.46], [0.531, 8.27, 14.921], [9.275, 3.81, 15.845], [0.117, 1.825, 16.213], [2.596, 2.328, 17.467], [3.765, 4.265, 15.626], [9.42, 7.455, 14.836], [3.742, 10.085, 14.321], [4.128, 2.454, 19.556], [0.267, -0.11, 19.874], [3.476, 0.354, 16.296], [0.128, 7.992, 19.138], [2.333, 3.534, 16.03]]}, "run_times": ["melt and quench of 2 cells with the learned potential PET-MAD, 64 runs (158 atoms): 2,080 to 5,128 s each on 4 vCPUs (AMD EPYC, Intel Xeon).", "r²SCAN relaxation, 128 runs (158 atoms): 125 to 677 s each on 16 vCPUs (AMD EPYC, Intel Xeon).", "HSE06 single point, 3 runs (158 atoms): 720 to 1,061 s each on 16 vCPUs (AMD EPYC)."]}